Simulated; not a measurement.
{"material": "I4/mmm TiAl₃(001) on Im-3m Ir₃Ge₇(100)", "family": "joints between two conductors", "design": {"substrate": "Ir3Ge7", "film": "TiAl3", "fit": 1}, "method": "One abrupt interface between two stoichiometric slabs in vacuum, at 0 K, with the film strained to the substrate. Indices are on the axes of each space group's standard setting. Each crystal was relaxed beforehand in r²SCAN+rVV10 in VASP. The learned potential PET-MAD ranked its faces and endings, and with D3 chose the arrangement, and but for magnetic metals and some other magnets set the film's thinning and inner displacements and each slab's far face, which DFT holds as they are. r²SCAN+rVV10 in our DFT code (PAW, 480 eV, dipole correction) relaxed up to 6 Å on each side of the interface, and the same atoms of each slab alone, for up to three pairs of endings. The values are those of the pair with the highest work of separation less the cost of its two cuts, which is the potential's less what the bare slabs gain in DFT.", "check_against_measurements": {"summary": "The works were compared with published values for 30 pairs. The 6 pairs of solid elements, whose values rest on estimated surface energies, were 0.27 J/m² off (root mean square), but the 24 of a metal on a carbide, nitride or boride, mostly measured as liquid drops and then raised by 28% (the median by which the solid metals' calculated surface energies exceed their liquids' measured surface tensions), were 1.3 J/m² too high on average, and their differences hardly beat predicting none (1.15 against 1.26 J/m²). The work functions of 41 faces, nearly all of elements, were 0.31 eV off, and 0.11 eV too low on average. Works between other compounds, and the distance, are unchecked. About a fifth of the library was added after this comparison: most of its magnets, ordered alloys and semimetals, every crystal of over 24 atoms, and those with Pr, Nd or a noble gas.", "properties": {"work of separation": {"bar": "missed, with an error in a change of 1.18 J/m², against a bar of 0.45 and 1.44 for predicting no change", "least_change_taken_as_resolved": "1.45 J/m²"}, "contact potential": {"bar": "missed, with an error in a change of 0.41 eV, against a bar of 0.30 and 0.82 for predicting no change", "least_change_taken_as_resolved": "0.45 eV"}}}, "warnings": ["Nothing tests how far the two crystals would react in time, or whether this interface could be grown. Other faces, endings or oxygen contents can give very different values."], "caution": "Some of these results are doubtful; see the notes after them.", "substrate": {"formula": "Ir3Ge7", "space_group": "Im-3m", "lattice_lengths_A": [8.674, 8.674, 8.674], "face": "(100)", "cells_in_the_ending": 1, "outer_planes_before_relaxing": "Ge₂, IrGe₄ at 0.7 Å, Ir₄Ge₄ at 2.2 Å", "on_the_relaxed_bare_face": "each element's outermost atom lies at a depth of 0.0 Å for Ge and 1.1 Å for Ir", "bare_work_function_eV": 4.49}, "film": {"formula": "TiAl3", "space_group": "I4/mmm", "lattice_lengths_A": [3.816, 3.816, 8.548], "face": "(001)", "cells_in_the_ending": 1, "outer_planes_before_relaxing": "TiAl, Al₂ at 2.1 Å", "on_the_relaxed_bare_face": "each element's outermost atom lies at a depth of 0.0 Å for Al and 0.1 Å for Ti", "note": "The lattice lengths are the unstrained crystal's, and the bare levels the strained film's.", "bare_work_function_eV": 4.3}, "fit": "5 cells of TiAl₃(001) on 1 of Ir₃Ge₇(100), with [2-10] along [001], in 75.2 Å² and 120 atoms; the film is strained by +1.7% and +1.7% in the plane and −0.7% along its normal", "values": {"work_of_separation_J_per_m2": 2.84, "shortest_distance_across_A": 2.37, "contact_potential_eV": -0.19}, "standard_errors": {"work_of_separation_J_per_m2": 0.06, "contact_potential_eV": 0.06}, "definitions": {"work_of_separation_J_per_m2": "The energy to part the interface into two relaxed slabs, with the film still strained.", "shortest_distance_across_A": "The shortest distance between an atom of the substrate and one of the film.", "contact_potential_eV": "The film's work function less the substrate's, on the bare faces that join.", "standard_errors": "Rough allowances for tied endings, a field in a slab, charge in r²SCAN's bands or a semimetal's gap on the k-mesh. They aren't statistical, and leave out the method's own error."}, "search": ["the learned potential PET-MAD, with D3's dispersion, relaxed 48 placings of 6 pairs of endings, and has a work of separation of 3.01 J/m² for this one", "Ir₃Ge₇ ends, before relaxing and in one cell of its face, in Ge₂, IrGe₄ at 0.7 Å, Ir₄Ge₄ at 2.2 Å", "TiAl₃ ends, before relaxing and in one cell of its face, in TiAl, Al₂ at 2.1 Å"], "other_endings": ["in the same DFT with Ir₃Ge₇ ending in Ge, IrGe₄ at 0.7 Å, Ir₄Ge₄ at 2.2 Å (the cut goes through a plane of Ge₂, and leaves it partly filled, with Ge), which ranks 0.08 J/m² behind: contact potential −0.31 eV and work of separation 2.96 J/m², with a bare work function of 4.61 eV for Ir₃Ge₇ and Al–Ir nearest across (its joined cell's furthest atom, of Ge, moved 1.27 Å; less sure, for a rearranged joined cell and a rearranged bare slab)", "in the same DFT with Ir₃Ge₇ ending in IrGe₄, Ir₄Ge₄ at 1.5 Å, IrGe₄ at 2.9 Å, which ranks 0.20 J/m² behind: contact potential −0.39 eV and work of separation 2.95 J/m², with a bare work function of 4.69 eV for Ir₃Ge₇ and Al–Ir nearest across (its joined cell's furthest atom, of Ge, moved 1.12 Å)", "another pair of endings ties with the first, in this ranking or in the potential's alone, so its values could have come first"], "bonding": "shortest distance across 2.37 Å (Al–Ir, the film's atom first); contacts within 1.17 times their covalent radii and 0.7 Å of both atoms' shortest: Al–Ir 1.3 per nm² at 2.37 Å, Ti–Ge 15.9 per nm² at 2.54–2.88 Å, Al–Ge 10.6 per nm² at 2.61–2.74 Å", "structure": {"cell_A": [[8.674, 0.0, 0.0], [0.0, 8.674, 0.0], [0.0, 0.0, 38.4]], "symbols": "Ge Ge Ge Ge Ir Ir Ir Ir Ir Ge Ge Ge Ge Ir Ge Ge Ge Ge Ge Ge Ge Ge Ge Ge Ir Ir Ir Ir Ir Ge Ge Ge Ge Ir Ge Ge Ge Ge Ge Ge Ge Ge Ge Ge Ir Ir Ir Ir Ir Ge Ge Ge Ge Ir Ge Ge Ge Ge Ge Ge Al Al Ti Al Al Al Ti Al Al Al Ti Al Al Al Ti Al Al Al Ti Al Al Al Ti Al Al Al Ti Al Al Al Ti Al Al Al Ti Al Al Al Ti Al Al Al Ti Al Al Al Ti Al Al Al Ti Al Al Al Ti Al Al Al Ti Al", "substrate_atoms": 60, "positions_from_the_learned_potential_A": [[5.72, 2.95, 7.12], [2.96, 5.71, 7.11], [2.94, 2.93, 7.11], [5.75, 5.73, 7.1], [0.0, 8.66, 7.59], [4.34, 7.28, 8.66], [4.34, 1.39, 8.66], [1.39, 4.33, 8.66], [7.28, 4.33, 8.67], [8.67, 6.28, 7.93], [8.67, 2.37, 7.97], [6.3, 8.67, 7.96], [2.38, 8.67, 7.95], [8.67, 0.0, 10.09], [2.86, 5.8, 9.99], [5.81, 2.86, 10.0], [5.81, 5.81, 9.99], [2.86, 2.86, 10.0], [8.67, 4.33, 10.74], [4.34, 8.67, 10.74], [1.42, 7.25, 11.44], [7.25, 1.42, 11.45], [7.25, 7.25, 11.44], [1.42, 1.42, 11.45], [4.34, 4.34, 11.52], [0.0, 2.95, 12.91], [0.0, 5.73, 12.91], [5.73, 0.0, 12.91], [2.95, 0.0, 12.91], [4.34, 2.17, 12.91], [4.34, 6.51, 12.91], [2.17, 4.34, 12.91], [6.51, 4.34, 12.91], [4.34, 4.34, 14.29], [7.26, 1.41, 14.38], [1.42, 7.26, 14.38], [1.41, 1.41, 14.38], [7.27, 7.26, 14.38], [4.34, 8.67, 15.05], [0.0, 4.33, 15.05], [5.79, 2.85, 15.76], [2.89, 5.82, 15.76], [2.85, 2.89, 15.76], [5.83, 5.78, 15.76], [0.01, 8.67, 15.95], [4.38, 7.27, 17.1], [4.29, 1.41, 17.1], [1.41, 4.38, 17.11], [7.27, 4.29, 17.11], [0.01, 6.51, 17.58], [8.67, 2.16, 17.59], [6.52, 8.65, 17.58], [2.16, 0.0, 17.55], [0.01, 8.67, 18.83], [2.99, 5.76, 18.69], [5.7, 2.9, 18.69], [5.77, 5.68, 18.69], [2.92, 2.98, 18.69], [0.01, 4.34, 19.23], [4.34, 0.0, 19.23], [6.08, 5.2, 31.3], [3.48, 6.07, 31.3], [4.35, 4.33, 29.29], [5.21, 6.94, 29.22], [3.48, 6.07, 27.15], [6.08, 5.2, 27.15], [5.21, 6.94, 25.03], [4.34, 4.34, 25.05], [6.07, 5.21, 22.93], [3.47, 6.07, 22.93], [6.23, 0.93, 20.71], [5.17, 6.98, 21.01], [7.81, 1.73, 31.3], [5.21, 2.6, 31.3], [6.08, 0.86, 29.29], [6.95, 3.47, 29.22], [5.21, 2.6, 27.15], [7.81, 1.73, 27.15], [6.95, 3.47, 25.03], [6.08, 0.87, 25.07], [7.82, 1.76, 22.95], [5.22, 2.6, 22.93], [7.74, 6.22, 20.72], [6.98, 3.51, 21.01], [2.61, 3.47, 31.3], [0.01, 4.34, 31.3], [0.88, 2.6, 29.29], [1.74, 5.2, 29.22], [0.01, 4.33, 27.15], [2.61, 3.47, 27.15], [1.74, 5.2, 25.03], [0.88, 2.6, 25.07], [2.61, 3.46, 22.93], [0.0, 4.34, 22.97], [2.47, 7.73, 20.72], [1.7, 5.16, 21.01], [4.34, 8.67, 31.3], [1.74, 0.87, 31.3], [2.61, 7.8, 29.29], [3.48, 1.73, 29.22], [1.74, 0.86, 27.15], [4.34, 8.67, 27.15], [3.48, 1.73, 25.03], [2.61, 7.8, 25.07], [4.34, 8.67, 22.97], [1.77, 0.86, 22.96], [4.34, 4.34, 20.72], [3.52, 1.7, 21.02], [0.87, 6.94, 31.3], [6.95, 7.81, 31.3], [7.82, 6.07, 29.29], [0.01, 8.67, 29.22], [6.95, 7.8, 27.15], [0.87, 6.94, 27.15], [0.01, 8.67, 25.04], [7.81, 6.07, 25.07], [0.87, 6.91, 22.96], [6.92, 7.81, 22.96], [0.95, 2.45, 20.71], [0.01, 8.67, 21.2]], "relaxed_positions_A": [[5.72, 2.95, 7.12], [2.96, 5.71, 7.11], [2.94, 2.93, 7.11], [5.75, 5.73, 7.1], [0.0, 8.66, 7.59], [4.34, 7.28, 8.66], [4.34, 1.39, 8.66], [1.39, 4.33, 8.66], [7.28, 4.33, 8.67], [8.67, 6.28, 7.93], [8.67, 2.37, 7.97], [6.3, 8.67, 7.96], [2.38, 8.67, 7.95], [8.67, 0.0, 10.09], [2.86, 5.8, 9.99], [5.81, 2.86, 10.0], [5.81, 5.81, 9.99], [2.86, 2.86, 10.0], [8.67, 4.33, 10.74], [4.34, 8.67, 10.74], [1.42, 7.25, 11.44], [7.25, 1.42, 11.45], [7.25, 7.25, 11.44], [1.42, 1.42, 11.45], [4.34, 4.34, 11.52], [0.0, 2.95, 12.91], [0.0, 5.73, 12.91], [5.73, 0.0, 12.91], [2.95, 0.0, 12.91], [4.34, 2.17, 12.91], [4.34, 6.51, 12.91], [2.17, 4.34, 12.91], [6.51, 4.34, 12.91], [4.34, 4.34, 14.28], [7.26, 1.41, 14.38], [1.41, 7.26, 14.38], [1.41, 1.41, 14.39], [7.26, 7.26, 14.38], [4.34, 8.67, 15.05], [0.0, 4.34, 15.05], [5.78, 2.86, 15.76], [2.9, 5.82, 15.76], [2.86, 2.9, 15.76], [5.82, 5.78, 15.76], [-0.0, 8.67, 15.96], [4.38, 7.27, 17.15], [4.3, 1.41, 17.15], [1.41, 4.38, 17.15], [7.27, 4.3, 17.15], [0.01, 6.54, 17.56], [8.66, 2.13, 17.56], [6.54, 8.66, 17.56], [2.13, 0.01, 17.56], [0.0, 8.67, 18.85], [2.98, 5.76, 18.69], [5.69, 2.92, 18.69], [5.76, 5.69, 18.69], [2.92, 2.98, 18.69], [0.0, 4.34, 19.25], [4.34, 0.0, 19.25], [6.07, 5.21, 31.29], [3.47, 6.07, 31.29], [4.34, 4.34, 29.29], [5.21, 6.94, 29.22], [3.47, 6.07, 27.15], [6.07, 5.2, 27.15], [5.21, 6.94, 25.03], [4.34, 4.34, 25.05], [6.08, 5.22, 22.95], [3.46, 6.07, 22.95], [6.21, 0.93, 20.71], [5.17, 6.97, 21.04], [7.81, 1.74, 31.29], [5.21, 2.6, 31.29], [6.08, 0.87, 29.29], [6.94, 3.47, 29.22], [5.21, 2.6, 27.15], [7.81, 1.74, 27.15], [6.94, 3.47, 25.03], [6.08, 0.87, 25.06], [7.81, 1.76, 22.97], [5.22, 2.6, 22.95], [7.75, 6.21, 20.71], [6.97, 3.5, 21.04], [2.6, 3.47, 31.29], [0.0, 4.34, 31.29], [0.87, 2.6, 29.29], [1.74, 5.2, 29.22], [0.0, 4.34, 27.15], [2.6, 3.47, 27.15], [1.74, 5.2, 25.03], [0.88, 2.6, 25.06], [2.61, 3.46, 22.95], [0.0, 4.34, 22.99], [2.47, 7.75, 20.71], [1.71, 5.17, 21.04], [4.34, 8.68, 31.29], [1.74, 0.87, 31.29], [2.61, 7.81, 29.29], [3.47, 1.74, 29.22], [1.74, 0.87, 27.15], [4.34, 8.67, 27.15], [3.47, 1.74, 25.03], [2.61, 7.8, 25.06], [4.34, 8.67, 22.99], [1.76, 0.87, 22.97], [4.34, 4.34, 20.72], [3.51, 1.7, 21.04], [0.87, 6.94, 31.29], [6.94, 7.81, 31.29], [7.81, 6.07, 29.29], [0.0, 8.67, 29.22], [6.94, 7.81, 27.15], [0.87, 6.94, 27.15], [0.0, 8.67, 25.06], [7.81, 6.07, 25.06], [0.87, 6.92, 22.97], [6.92, 7.81, 22.97], [0.93, 2.47, 20.71], [0.0, 8.67, 21.22]], "largest_force_eV_per_A": 0.019}, "notes_on_the_results": {"known_limit": "No atom of Ir₃Ge₇ moved so far in the joined cell, so that slab may have rearranged differently there, or not at all.", "warnings": ["Alone, the slab of Ir₃Ge₇ has rearranged, moving an atom of Ge by 3.4 Å, much as in the joined cell. Its bare levels are that slab's, and the work is measured against it."]}, "run_times": ["structure search with the learned potential PET-MAD and D3 (120 atoms): 305 s on 16 vCPUs (Intel Xeon).", "r²SCAN+rVV10 relaxation of a slab in our DFT code, 7 runs (60 to 120 atoms): 56 to 217 s each on 16 vCPUs (AMD EPYC).", "r²SCAN+rVV10 single point of a slab in our DFT code, 7 runs (60 to 120 atoms): 45 to 167 s each on 16 vCPUs (AMD EPYC)."]}